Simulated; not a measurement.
{"formula": "Ba3Pd2Sb4", "space_group": "C2/m", "property": "Mössbauer parameters", "of": {"nucleus": "121Sb"}, "method": {"name": "r²SCAN+rVV10", "program": "dft", "known_error": "In our tests its isomer shifts missed 16 measured ones by 0.5 mm/s on average, and its quadrupole couplings missed 83 measured ones of various elements, three of them Sb's, by 10% in the median."}, "notes": ["The parameters are for atoms at rest. Velocities are for the γ ray of 37.13 keV. The coupling is eQVzz, for the ground level's tabulated quadrupole moment Q of −543 mb (Stone, IAEA, INDC(NDS)-0833, 2021). A site's number counts its element's sites in the structure's order.", "The isomer shift is against InSb, from the density at the nucleus by a straight line that is fitted to the measured shifts of 16 sites. In our tests that line put InSb itself at +0.47 mm/s, and not at zero. How well it ranks similar crystals hasn't been tested.", "Spin–orbit coupling is left out, which can move the gradients at and beside Sb. In our tests it moved some heavy elements' by next to nothing, and Bi's in Bi₂Se₃ by over half.", "Where the asymmetry is near 1, the signs and Vzz's axis say little."], "caution": "Some of these results are doubtful; see the notes after them.", "values": {"sites": {"Sb1": {"isomer_shift_mm_per_s": 1.0, "quadrupole_coupling_mm_per_s": -14.99, "Vzz_1e21_V_per_m2": 34.2, "asymmetry": 0.42, "Vzz_axis": "towards a neighbouring Sb"}, "Sb2": {"isomer_shift_mm_per_s": -0.34, "quadrupole_coupling_mm_per_s": 15.17, "Vzz_1e21_V_per_m2": 34.6, "asymmetry": 0.99}}, "mean_isomer_shift_mm_per_s": 0.33}, "structure": {"cell": {"a": 12.624, "b": 4.815, "c": 9.329, "beta": 97.74}, "sites": [["Ba", "2a", 0, 0, 0], ["Ba", "4i", 0.3413, 0, 0.3382], ["Pd", "4i", 0.3938, 0, 0.7126], ["Sb", "4i", 0.0645, 0, 0.3805], ["Sb", "4i", 0.2843, 0, 0.9288]], "relaxed_in": "r²SCAN+rVV10", "starting_structure": "a calculated one from the Alexandria database"}, "ground_state": {"method": "r²SCAN+rVV10", "program": "dft", "energy_above_hull_meV_per_atom": 14, "magnetic_order": "none"}, "notes_on_the_results": {"notes": ["At Sb2 the asymmetry is so near 1 that the quadrupole coupling and Vzz have no sign.", "By Löwdin's projections, Sb1's valence shell holds 1.53 s and 3.66 p electrons, of which the p orbital along the axis of Vzz holds 0.97 electrons, and the two across it 1.34 each on average; Sb2's valence shell holds 1.59 s and 3.48 p electrons, of which the p orbital along the axis of Vzz holds 1.42 electrons, and the two across it 1.03 each on average. These counts move charge from anions to cations, so they compare only between sites with like neighbours, and to about 0.03 electron. In our tests such counts followed large changes of a gradient, but not always those of about 10%. In a few test crystals an s electron was worth about −19 mm/s of shift, and a p electron +1."]}, "run_times": {"this_property": ["r²SCAN+rVV10 single point with electric field gradients, 2 runs (9 atoms): 24 s (750 k-points) and 40 s (1,600 k-points) on 16 vCPUs (AMD EPYC).", "r²SCAN+rVV10 single point (9 atoms, 320 k-points): 18 s on 16 vCPUs (AMD EPYC).", "Together these used 22 vCPU-minutes."]}}